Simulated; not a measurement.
{"formula": "CaMn2O2(PO4)2", "space_group": "Fddd", "property": "dielectric response", "method": {"name": "r²SCAN+U (U = 1.7 eV on Mn) finite displacements for the vibrations and the Born charges, by forces and Berry phases, and HSE06 perturbation theory for the electronic permittivity, at 0 K, in its magnetic order", "program": "dft", "known_error": "In our tests of this method on magnetic insulators in which HSE06 gave a value, most of them with a U, the electronic permittivity was typically 5% from the measured one (12 crystals, whose mean errors reached 10%), and the static one typically 7% (15, many measured at room temperature, whose mean errors reached 21%)."}, "notes": ["Perturbation theory here doesn't take r²SCAN with spin, so the electronic permittivity is HSE06's, on the same structure.", "The indices and the reflectance, at normal incidence, hold well below the gap and above the vibrations, and the polarisability is by Clausius and Mossotti's relation. A single permittivity is a mean over directions, and the single index and the reflectance follow from the mean electronic permittivity. The principal indices are listed lowest first, and the birefringence is their spread.", "Tensors have x along a and y in the plane of a and b, and a Born tensor is that of the atom at its site's listed position, with a row for each direction of the field. An element's sites are numbered in the structure's order.", "The listed frequencies are harmonic, at Γ and transverse, with each degenerate set given once. Stability away from Γ wasn't calculated.", "The remaining notes are on the crystal's structure and ground state.", "In our tests on oxides, the gap in r²SCAN with a U missed measured ones by 0.5 eV on average, and was about as often too wide as too narrow.", "r²SCAN+U can choose the wrong magnetic order, or give one to a crystal that really has none."], "caution": "Some of these results are doubtful; see the notes after them.", "structure": {"origin_choice": 2, "cell": {"a": 7.072, "b": 11.303, "c": 15.801}, "sites": [["Ca", "8a", 0.125, 0.125, 0.125], ["Mn", "16d", 0.5, 0.5, 0.5], ["P", "16g", 0.125, 0.125, 0.3351], ["O", "16g", 0.125, 0.125, 0.5401], ["O", "32h", 0.0481, 0.3667, 0.5265], ["O", "32h", 0.1133, 0.015, 0.8576]], "relaxed_in": "r²SCAN+U (U = 1.7 eV on Mn)", "starting_structure": "a calculated one from the Materials Project"}, "values": {"static_permittivity": 23.0, "electronic_permittivity": 5.15, "ionic_permittivity": 17.9, "refractive_index": 2.27, "principal_refractive_indices": [1.98, 2.276, 2.523], "birefringence": 0.543, "reflectance_below_the_gap": 0.151, "electronic_polarisability_Å3_per_formula_unit": 21.9, "static_permittivity_tensor": [[20.1, 0, 0], [0, 28.3, 0], [0, 0, 20.7]], "electronic_permittivity_tensor": [[5.18, 0, 0], [0, 6.37, 0], [0, 0, 3.92]], "born_charges_e": [{"site": "Ca", "mean": 2.63, "tensor": [[2.82, 0, 0], [0, 2.6, 0], [0, 0, 2.48]]}, {"site": "Mn", "mean": 5.91, "tensor": [[5.84, 2.24, 1.24], [2.85, 8.1, 1.35], [0.05, -0.65, 3.77]]}, {"site": "P", "mean": 4.32, "tensor": [[4.29, 0.66, 0], [1.0, 3.78, 0], [0, 0, 4.89]]}, {"site": "O1", "mean": -3.37, "tensor": [[-2.93, -3.31, 0], [-3.28, -6.12, 0], [0, 0, -1.06]]}, {"site": "O2", "mean": -2.08, "tensor": [[-2.83, 0.74, 0.95], [0.98, -1.52, -0.42], [0.91, -0.34, -1.89]]}, {"site": "O3", "mean": -2.01, "tensor": [[-1.48, 0.17, 0.55], [0.16, -2.01, -0.85], [0.49, -0.82, -2.53]]}], "infrared_active_frequencies_cm-1": [75, 101, 120, 148, 163, 216, 227, 243, 250, 253, 268, 276, 299, 306, 314, 325, 345, 348, 354, 359, 373, 421, 471, 483, 488, 532, 555, 574, 597, 610, 630, 969, 974, 988, 1009, 1011, 1022], "permittivity_that_each_adds": [3.36, 0.46, 0.34, 0.73, 0.75, 0.09, 0.0, 0.41, 0.15, 0.53, 0.61, 0.03, 1.51, 0.12, 1.7, 0.2, 0.03, 0.57, 0.0, 0.09, 0.29, 0.05, 3.29, 1.35, 0.05, 0.05, 0.0, 0.05, 0.01, 0.11, 0.1, 0.15, 0.04, 0.21, 0.28, 0.01, 0.16], "other_optical_frequencies_cm-1": [87, 97, 106, 181, 199, 213, 219, 227, 234, 246, 260, 272, 273, 274, 279, 288, 298, 319, 349, 349, 379, 385, 389, 390, 412, 451, 463, 495, 497, 516, 526, 560, 592, 602, 606, 615, 616, 618, 810, 812, 970, 971, 985, 1014, 1016, 1034, 1036, 1057, 1065, 1133], "highest_polar_longitudinal_frequency_cm-1": 1143}, "ground_state": {"method": "r²SCAN+U", "program": "dft", "energy_above_hull_meV_per_atom": 90, "magnetic_order": "antiferromagnetic"}, "notes_on_the_results": {"notes": ["Of the 17.9 that the ions add to the mean permittivity, 3.36 comes from the vibration at 75 cm⁻¹ (kinetic energy 84% Ca), 3.29 from that at 471 cm⁻¹ (85% O and 13% Mn) and 1.70 from that at 314 cm⁻¹ (44% Mn, 38% O and 12% Ca). The polar vibrations' mean frequency, weighted by what each adds and taken over inverse squares, is 147 cm⁻¹.", "The lowest optical vibration's kinetic energy is 84% Ca, and the highest one's 59% O and 41% P.", "Where the gap without exact exchange is narrow or closed, as it is here, HSE06's electronic permittivity can be far off.", "Whether it has a gap depends on its magnetic state, since it is a metal in at least one other that was tried.", "The structure's symmetry forbids piezoelectricity.", "A comparison in PBEsol, with a U of 3.9 eV on Mn, on the crystal relaxed again, gave no result. In PBEsol+U the crystal has no gap, so it screens a steady field completely. That relaxation, and any run in PBEsol with phonons or Berry phases, count in this record's times, but not in its values."]}, "run_times": {"this_property": ["r²SCAN+U finite-difference Γ-point phonons with their ground state (30 atoms, 135 k-points, spin-polarised): 41 min on 16 vCPUs (Intel Xeon).", "r²SCAN+U single point with Berry-phase polarisation, 24 runs (30 atoms, 6×6×6 k-mesh, spin-polarised): 51 s to 7.2 min each on 16 vCPUs, summing to 61 min.", "HSE06 single point (30 atoms, 32 k-points, spin-polarised): 7.3 min on 16 vCPUs (Intel Xeon).", "HSE06 DFPT permittivity and Born charges with their ground state (30 atoms, 32 k-points, spin-polarised): 71 min on 32 vCPUs (Intel Xeon).", "PBEsol+U single point, 6 runs (30 atoms, 32 k-points, spin-polarised): 25 to 38 s each on 4 vCPUs (Intel Xeon), summing to 3.4 min.", "PBEsol+U single point (30 atoms, 360 k-points, spin-polarised): 76 s on 16 vCPUs (Intel Xeon).", "PBEsol+U search for the lowest filling of the orbitals (30 atoms, 12 k-points, spin-polarised, light settings): 49 s on 4 vCPUs (Intel Xeon).", "PBEsol+U relaxation (30 atoms, 135 k-points, spin-polarised, 6 steps): 56 s on 16 vCPUs (Intel Xeon).", "PBEsol+U single point with band energies, 2 runs (30 atoms, 360 k-points, spin-polarised): 66 s (bands at 10 k-points) and 2.4 min (bands at 220 k-points) on 16 vCPUs (Intel Xeon).", "Together these used 69 vCPU-hours."]}}